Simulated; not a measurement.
{"formula": "S", "space_group": "R-3", "property": "the elastic constants, and the bulk, shear and Young's moduli, in a hybrid", "method": {"name": "small strains in a hybrid, starting from the crystal as relaxed in PBE0", "program": "dft", "run_in": "PBE0", "as_run": ["The DFT code strained the relaxed crystal in PBE0. Its stresses are corrected for a coarse k-mesh by runs of r²SCAN."], "by_quantity": ["bulk modulus: PBE0, Hill's mean"], "in_general": "The crystal is strained slightly along each independent direction, in the hybrid that relaxed it and its own magnetic order. Each cell's atoms are relaxed on a coarse k-mesh, and r²SCAN's change of stress on a fine one corrects for that, except in a magnetic or correlated insulator, or where a strain nearly closes r²SCAN's gap. The moduli are Hill's means at 0 K. The DFT code relaxes the crystal and each strained cell's atoms, and gives the stresses. Our own scripts combine them and fit the constants."}, "notes": ["The DFT code strained the relaxed crystal in PBE0. Its stresses are corrected for a coarse k-mesh by runs of r²SCAN."], "caution": "Some of these results are doubtful; see the notes after them.", "values": {"bulk_modulus_in_GPa": 1, "shear_modulus_in_GPa": 1, "Young's_modulus_in_GPa": 2}, "structure": {"cell": {"a": 11.096, "c": 5.555}, "sites": [["S", "18f", 0.0434, 0.1844, 0.0799]], "relaxed_in": "PBE0", "starting_structure": "a measured one from the Crystallography Open Database"}, "notes_on_the_results": {"notes": ["Elastic constants in GPa (atoms relaxed under strains of about 1%, x along a and y in the plane of a and b): C₁₁ = 4.6, C₁₂ = 1.0, C₁₃ = 0.7, C₃₃ = 0.9, C₄₄ = 0.9, C₁₄ = 0.4, C₁₅ = −0.3.", "A polycrystal, by Hill's mean: bulk modulus 1.3 GPa, shear modulus 1.0 GPa, Young's modulus 2.4 GPa, Poisson's ratio 0.19. The crystal is so anisotropic that the mean is only a rough guide, since Reuss's and Voigt's bounds put the bulk modulus between 0.9 and 1.7 GPa and the shear modulus between 0.8 and 1.2 GPa."], "on_the_method": {"caveats": ["Its layers, chains or molecules are all but unbound in this functional, so its volume probably depends on where the relaxation stopped."]}}, "run_times": {"this_calculation": ["r²SCAN relaxation in a fixed cell for the elastic constants (6 atoms, 112 k-points, 4 steps): 9 s on 4 vCPUs (Intel Xeon).", "r²SCAN relaxation in a fixed cell for the elastic constants, 4 runs (6 atoms, 112 k-points): from 7 s to 14 s (both of those: 7 steps) on 16 vCPUs, summing to 37 s.", "PBE0 relaxation in a fixed cell for the elastic constants, 4 runs (6 atoms, 28 k-points): from 8 s to 12 s (both of those: 3 steps) on 16 vCPUs, summing to 40 s.", "r²SCAN single point for the elastic constants, 8 runs (6 atoms): from 4 s (28 k-points) to 7 s (112 k-points) on 4 vCPUs (Intel Xeon), summing to 42 s.", "Together these used 24 vCPU-minutes."]}}